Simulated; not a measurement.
{"material": "amorphous Si₇₉Y₁₅Al₆ oxynitride with 30% N", "family": "silicate, aluminate and oxynitride glasses", "design": {"Al": 6, "Mg": 0, "Sr": 0, "La": 0, "Y": 15, "Sc": 0, "Ta": 0, "Ti": 0, "nitrogen": 30}, "nominal_atomic_percent": {"Si": 29.84, "Y": 5.67, "Al": 2.27, "O": 43.56, "N": 18.67}, "method": "A learned potential (a NEP fitted to r²SCAN) cooled 16 melts of about 399 atoms from 4110 K at 7 K/ps in LAMMPS. Anions were kept from pairing in the melts, and any percentage of N in the name is of the anions. The densities and neighbours are the potential's, at 300 K, over the 16 that stayed amorphous. The mean coordination counts the anions around a cation, which lie within 2.4 Å of Al, 2.1 Å of Si and 3 Å of Y, or 0.1 Å more for nitrogen. The neighbours are counted in the same way. The rest are means over small cells, which the potential quenched faster. r²SCAN in the DFT code relaxed the atoms without spin, in a cell whose volume the potential had set, and HSE06 was run on the result. A gap lies between a cell's highest filled and lowest empty levels at Γ, so tail and defect states count. The formation energy is from the elements' crystals and O₂ and N₂ molecules, with no correction. The quench is many orders of magnitude faster than any real melt's, and the glass has no hydrogen or pores, so a deposited film may be denser or lighter. This composition may crystallise, unmix or lose nitrogen when it is really melted.", "check_against_measurements": {"summary": "This method's density was compared with 56 measurements on bulk silicate, aluminate and oxynitride glasses, of which 23 were new after the potential's last refit. It was 4% low on average and 11% low at worst, in the only glass with Ta, and a change between two glasses was off by 3.7% (root mean square). Only one glass had Ti, and every one with nitrogen also had Mg, Sr, Sc, Y or La. The number density is the same quantity over the known mean mass, so it has the same errors. No deposited film was compared, and nor was any gap, formation energy or coordination number.", "properties": {"density": {"bar": "met", "least_change_taken_as_resolved": "8%"}, "number density": {"bar": "met", "least_change_taken_as_resolved": "8%"}}}, "density_g_per_cm3": {"mean": 3.015, "standard_error": 0.009}, "atoms_per_nm3": {"mean": 76.896, "standard_error": 0.179}, "mean_coordination": {"mean": 4.357, "standard_error": 0.009}, "formation_energy_ev_per_atom": {"mean": -2.42, "standard_error": 0.014}, "r2scan_gap_ev": {"mean": 3.702, "standard_error": 0.126}, "hse06_gap_ev": {"mean": 4.64, "standard_error": 0.139}, "each_glass_density_g_per_cm3": [2.987, 3.048, 3.004, 3.045, 3.04, 2.965, 3.024, 2.99, 3.061, 3.065, 3.003, 3.026, 2.951, 3.039, 3.005, 2.981], "neighbours": {"Al": {"O": {"number": 2.889, "distance_angstrom": 1.796}, "N": {"number": 1.194, "distance_angstrom": 1.886}}, "Si": {"O": {"number": 2.415, "distance_angstrom": 1.643}, "N": {"number": 1.589, "distance_angstrom": 1.73}}, "Y": {"O": {"number": 4.709, "distance_angstrom": 2.39}, "N": {"number": 1.618, "distance_angstrom": 2.49}}}, "small_cells": {"asked": 6, "relaxed": 6, "with_hse06": 6, "whose_relaxation_ended_early": 0, "with_crystalline_order": 0}, "run_times": ["a learned potential's quench at 7 K/ps in LAMMPS, 4 melts to a run, 4 runs (397 to 400 atoms): 3,218 to 3,415 s each on 4 vCPUs (Intel Xeon).", "a learned potential's quench of 6 small cells in LAMMPS (82 atoms): 282 s on 4 vCPUs (AMD EPYC).", "r²SCAN relaxation, 6 runs (79 to 82 atoms): 24 to 65 s each on 16 vCPUs (Intel Xeon).", "r²SCAN single point, 6 runs (79 to 82 atoms): 9 to 14 s each on 16 vCPUs (Intel Xeon).", "HSE06 single point, 6 runs (79 to 82 atoms): 27 to 31 s each on 16 vCPUs (Intel Xeon)."]}